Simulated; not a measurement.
{"formula": "Al(OH)2I·2H2O", "space_group": "C2/c", "property": "orbital make-up of the electronic states", "method": {"name": "r²SCAN+rVV10, with Löwdin's projections of the states", "program": "our DFT code", "known_error": "In our tests on 61 crystals, our DFT code and VASP agreed within 0.05 eV on a centre and 1 point on a share nine times in ten, but another choice of orbitals often changes a share by 10 to 60% of itself, and typically moves a centre by 0.1 eV, or by 0.3 for an early metal's d and 0.7 for a metal's p."}, "notes": ["Our DFT code projects the states on free atoms' orbitals, made orthogonal by Löwdin's method, and our own script averages over energy, so counts and shares are approximate.", "A shell's centre is the mean energy of the middle 80% of its filled states, over all its element's atoms, and its marks are the means around their 10% and 90% points. Its count includes its share of the bonds, so a formally empty shell has one too.", "What a shell has below the lowest energy that is counted, as in the 2s bands of N, O and F, is left out, so its count can be short.", "Energies are from the valence-band top, and states are counted down to −12 eV. A shell may have gaps between its marks, so its centre is a mean and needn't be a level. Weight in a distant band can pull a mark far out, and the centre too.", "The shares of the highest filled and the lowest empty state are means over any states that are degenerate with them. Those within 0.3 eV can differ, since a flatter band nearby can outweigh that state.", "These states are calculated without spin–orbit coupling, which would split I 5p.", "The remaining notes are on the crystal's structure and ground state.", "The gap in r²SCAN+rVV10 is typically 20 to 30% too narrow, by our tests.", "With spin–orbit coupling a gap in r²SCAN+rVV10 is usually too narrow, so it needn't be nearer the real one than the gap without."], "caution": "Some of these results are doubtful; see the notes after them.", "structure": {"cell": {"a": 9.546, "b": 13.448, "c": 5.171, "beta": 121.73}, "sites": [["Al", "4e", 0, 0.0489, 0.25], ["O", "8f", 0.122, 0.0396, 0.6691], ["O", "8f", 0.1388, 0.1605, 0.2744], ["H", "8f", 0.0899, 0.2127, 0.1188], ["H", "8f", 0.2239, 0.0721, 0.8126], ["H", "8f", 0.2455, 0.1457, 0.2998], ["I", "4e", 0, 0.6468, 0.25]], "relaxed_in": "r²SCAN+rVV10", "starting_structure": "a measured one from the Crystallography Open Database"}, "values": {"filled_shells": {"Al 3p": {"electrons_per_atom": 0.7, "centre_eV": -4.91, "lower_mark_eV": -7.9, "upper_mark_eV": -2.3}, "O 2p": {"electrons_per_atom": 5.1, "centre_eV": -4.37, "lower_mark_eV": -8.3, "upper_mark_eV": -1.3}, "H 1s": {"electrons_per_atom": 0.4, "centre_eV": -7.3, "lower_mark_eV": -9.1, "upper_mark_eV": -3.5}, "I 5p": {"electrons_per_atom": 5.6, "centre_eV": -0.39, "lower_mark_eV": -0.8, "upper_mark_eV": -0.1}}, "shares_within_0.3_eV_of_the_valence_band_top_percent": {"I 5p": 92, "O 2p": 5, "H 1s": 2, "the rest": 1}, "shares_within_0.3_eV_of_the_conduction_band_bottom_percent": {"H 1s": 52, "O 2p": 3, "Al 3p": 2, "I 5p": 1, "the rest": 42}, "shares_of_the_highest_filled_state_percent": {"I 5p": 92, "O 2p": 5, "H 1s": 2, "the rest": 1}, "shares_of_the_lowest_empty_state_percent": {"H 1s": 54, "O 2p": 2, "I 5p": 1, "the rest": 43}}, "ground_state": {"method": "r²SCAN+rVV10", "program": "our DFT code", "energy_above_hull_meV_per_atom": 0, "magnetic_order": "none"}, "notes_on_the_results": {"notes": ["The rest of the states lies in shells that aren't named, such as most elements' outer s, or in no orbital, as between the atoms. At the conduction-band bottom it is so large that the named shells are a poor description."]}, "run_times": {"this_property": ["Our DFT code, r²SCAN+rVV10 single point with density of states (24 atoms, 5×5×5 k-mesh, 12×12×12 k-mesh for the density of states): 49 s on 16 vCPUs (AMD EPYC)."]}}